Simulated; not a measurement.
{"formula": "Ta2RhCu", "space_group": "P4mm", "property": "optical response and colour of a metal", "method": {"name": "r²SCAN", "program": "dft", "known_error": "In our tests on 21 metals, its reflectance near 633 nm missed the measured one by 4 percentage points in the median, but by 19 to 28 in copper, TiN and AuAl₂, and in an earlier test by 38 in VN."}, "notes": ["The spectrum is that of independent particles, without local fields or spin–orbit coupling. The free electrons' damping isn't calculated, but taken as 0.1 eV. The transitions between bands are smeared by 0.1 eV, and their lifetimes, which would smooth peaks and dips, are left out.", "A reflectance is a flat surface's at normal incidence, and the colour is that of its mirror reflection in daylight. They and ε are means over polarisations. The film is free-standing and has that mean ε, and the sunlight is AM1.5G. The sphere is far smaller than the wavelength, and a value for a range is a mean over photon energy. The dip is the lowest clear local minimum from 390 to 750 nm, and its place is only rough.", "r²SCAN puts the filled d bands of Cu too high, so any transitions from them begin too low, in a true metal by some tenths of an eV.", "The lowest plasmon is taken as the first energy at which ε₁ rises through zero with an ε₂ under 2, or under 5 if that zero is sharp. The strongest peak of energy loss can lie far higher. Over 8 eV ε₁ often grazes zero, so the plasmon can be many eV wide, and another zero could have counted. Its energy hasn't been tested against measurement."], "structure": {"cell": {"a": 3.211, "c": 5.976}, "sites": [["Ta", "1a", 0, 0, 0], ["Ta", "1b", 0.5, 0.5, 0.2991], ["Rh", "1a", 0, 0, 0.5361], ["Cu", "1b", 0.5, 0.5, 0.7723]], "relaxed_in": "r²SCAN", "starting_structure": "a calculated one from the Alexandria database"}, "values": {"unscreened_plasma_energy_of_free_electrons_eV": 3.76, "least_unscreened_plasma_energy_over_polarisations_eV": 2.51, "polarisation_of_plasmon_and_onset": "across c", "lowest_plasmon_eV": 17.26, "interband_onset_eV": null, "reflectance_percent": {"450 nm": 56, "550 nm": 55, "633 nm": 47, "650 nm": 48}, "permittivity_at_633_nm": {"ε1": 10, "ε2": 18}, "dip_in_reflectance": {"wavelength_nm": 620, "reflectance_percent": 47}, "interband_ε2": {"0.5 eV": 58, "0.75 eV": 53, "1 eV": 34, "1.25 eV": 28, "1.5 eV": 25, "2 eV": 18, "3 eV": 22, "5 eV": 12}, "colour_CIELAB": {"L*": 78, "a*": -3, "b*": -3, "C*": 5}, "sunlight_absorbed_by_an_opaque_piece_percent": 44, "daylight_through_a_10_nm_film_percent": 18, "width_of_hyperbolic_range_eV": 0.0, "absorption_of_a_small_sphere_in_water_um2_per_um3": {"400 to 700 nm": 9.2, "700 to 1350 nm": 5.0}, "mean_interband_ε2_from_800_to_2500_nm": 39}, "ground_state": {"method": "r²SCAN", "program": "dft", "energy_above_hull_meV_per_atom": 67, "magnetic_order": "none"}, "notes_on_the_results": {"notes": ["The free electrons' plasma energy is 3.76 eV (4.3 across c and 2.5 along c). The plasmon is given for light polarised across c, where the crystal conducts best. That polarisation's ε₁ first rises through zero at 1.16 eV, but with an ε₂ of 27 that is too damped to count as a plasmon. The lowest zero that is sharp, or has little loss, is the plasmon at 17.26 eV.", "Up to 8 eV, the mean ε₂ of the transitions between bands has a local peak of 27 at 2.8 eV. For light polarised across c, the ε₂ of the transitions between bands is already over 1 at 0.3 eV, the lowest energy that is looked at, so no onset is given. A clear window, in which it stays under 1 just above the plasmon, is looked for only where the plasmon lies under 5 eV.", "At 633 nm, depending on the polarisation, it reflects 48% across c and 46% along c, a contrast of 2 points.", "Between 0.5 and 5 eV, a small sphere of it in water absorbs with its most prominent peak at 1.81 eV, where its cross-section for each volume is 7.6 μm² per μm³ and ε is 6.3 + 20i for the polarisation that absorbs most. By 5 eV that cross-section has risen further, to 43. The sphere's plasmon needs ε₁ near −3.5 and a small ε₂.", "From 2.84 eV to 3.85 eV, ε₁ is negative for one polarisation and positive for another, and that is the widest of several such stretches. But to count as hyperbolic it has to be larger in size than ε₂ in both, and no such range is 0.05 eV wide. Within that stretch it comes nearest at 3.04 eV, where ε is −3.8 + 20i across c and 5.6 + 25i along c."]}, "run_times": {"this_property": ["r²SCAN single point with independent-particle optics (4 atoms, 968 k-points, 484-point k-mesh for the optics, 67 bands, k·p interpolation between the k-points): 42 s on 4 vCPUs (AMD EPYC)."]}}